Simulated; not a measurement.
{"formula": "Sr2SbCl", "space_group": "I4_1/amd", "property": "orbital make-up of the electronic states", "method": {"name": "r²SCAN+rVV10, with Löwdin's projections of the states", "program": "our DFT code", "known_error": "In our tests on 61 crystals, our DFT code and VASP agreed within 0.05 eV on a centre and 1 point on a share nine times in ten, but another choice of orbitals often changes a share by 10 to 60% of itself, and typically moves a centre by 0.1 eV, or by 0.3 for an early metal's d and 0.7 for a metal's p."}, "notes": ["Our DFT code projects the states on free atoms' orbitals, made orthogonal by Löwdin's method, and our own script averages over energy, so counts and shares are approximate.", "A shell's centre is the mean energy of the middle 80% of its filled states, over all its element's atoms, and its marks are the means around their 10% and 90% points. Its count includes its share of the bonds, so a formally empty shell has one too.", "Energies are from the valence-band top, and states are counted down to −17 eV. A shell may have gaps between its marks, so its centre is a mean and needn't be a level. Weight in a distant band can pull a mark far out, and the centre too.", "The shares of the highest filled and the lowest empty state are means over any states that are degenerate with them. Those within 0.3 eV can differ, since a flatter band nearby can outweigh that state.", "The rest of the states lies in shells that aren't named, such as most elements' outer s, or in no orbital, as between the atoms. Most metals' empty p shells aren't projected on, so their neighbours' counts and shares take in part of that weight.", "The empty d shell of Sr is projected on for the shares, and not for the counts.", "The d shell of Sr is wide enough to take in part of the neighbours' states, so its weight in the filled states can be too high.", "These states are calculated without spin–orbit coupling, which would split Sb 5p.", "The remaining notes are on the crystal's structure and ground state.", "Without spin–orbit coupling, a narrow gap in r²SCAN+rVV10 of a compound of Sb, Te, Hg or Tl can be too wide as well as too narrow."], "structure": {"origin_choice": 2, "cell": {"a": 6.452, "c": 13.061}, "sites": [["Sr", "8e", 0, 0.25, 0.1216], ["Sb", "4a", 0, 0.75, 0.125], ["Cl", "4b", 0, 0.25, 0.375]], "relaxed_in": "r²SCAN+rVV10", "starting_structure": "a calculated one from the Alexandria database"}, "values": {"filled_shells": {"Sb 5s": {"electrons_per_atom": 1.8, "centre_eV": -8.08, "lower_mark_eV": -8.3, "upper_mark_eV": -7.7}, "Sb 5p": {"electrons_per_atom": 5.0, "centre_eV": -1.15, "lower_mark_eV": -1.9, "upper_mark_eV": -0.5}, "Cl 3p": {"electrons_per_atom": 5.8, "centre_eV": -5.42, "lower_mark_eV": -5.6, "upper_mark_eV": -5.2}}, "shares_within_0.3_eV_of_the_valence_band_top_percent": {"Sb 5p": 78, "Sr 4d": 17, "Cl 3p": 1, "the rest": 4}, "shares_within_0.3_eV_of_the_conduction_band_bottom_percent": {"Sr 4d": 94, "Sb 5p": 2, "Cl 3p": 1, "the rest": 3}, "shares_of_the_highest_filled_state_percent": {"Sb 5p": 88, "Sr 4d": 9, "the rest": 3}, "shares_of_the_lowest_empty_state_percent": {"Sr 4d": 98, "the rest": 2}}, "ground_state": {"method": "r²SCAN+rVV10", "program": "our DFT code", "energy_above_hull_meV_per_atom": 71, "magnetic_order": "none"}, "run_times": {"this_property": ["Our DFT code, r²SCAN+rVV10 single point with density of states, 2 runs (8 atoms, 5×5×5 k-mesh, 10×10×10 k-mesh for the density of states): 11 to 12 s each on 16 vCPUs (AMD EPYC).", "Of these, the runs added for the analysis of the shells (methods run: r²SCAN+rVV10) used 2.9 vCPU-minutes.", "Of these, the runs added for the analysis of the band edges (methods run: r²SCAN+rVV10) used 3.2 vCPU-minutes.", "A calculation may also rest on runs that weren't added for it."]}}